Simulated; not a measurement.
{"formula": "C4H7I2NS2", "space_group": "Cc", "property": "band gap", "method": {"name": "HSE06, without phonons or spin–orbit coupling, but for the values that name the coupling", "program": "dft", "known_error": ""}, "notes": ["The change that spin–orbit coupling makes to the gap is from HSE06 made self-consistent with it.", "Coordinates of k are in the reciprocal axes of the conventional cell."], "values": {"band_gap_eV": 3.19, "gap_type": "indirect, but nearly direct", "valence_top_at": "zone-boundary point k = (0.5, 0.5, −0.5)", "conduction_bottom_at": "zone-boundary point k = (1, 0, 0)", "least_direct_gap_eV": 3.22, "least_direct_gap_at": "zone-boundary point k = (1, 0, 0)", "band_gap_with_spin_orbit_eV": 2.92, "gap_type_with_spin_orbit": "indirect", "least_direct_gap_with_spin_orbit_eV": 2.97}, "structure": {"cell": {"a": 16.003, "b": 5.895, "c": 12.451, "beta": 126.79}, "sites": [["C", "4a", 0, 0.0565, 0], ["C", "4a", 0.0287, 0.2048, 0.1171], ["C", "4a", 0.3782, 0.1443, 0.3886], ["C", "4a", 0.4079, 0.3873, 0.2541], ["H", "4a", 0.0401, 0.1088, 0.1994], ["H", "4a", 0.0685, 0.0201, 0.0035], ["H", "4a", 0.0981, 0.3062, 0.1548], ["H", "4a", 0.3355, 0.3152, 0.1683], ["H", "4a", 0.4028, 0.4278, 0.7479], ["H", "4a", 0.4733, 0.3293, 0.2549], ["H", "4a", 0.4641, 0.3954, 0.9963], ["N", "4a", 0.425, 0.3168, 0.3773], ["S", "4a", 0.2889, 0.0206, 0.7553], ["S", "4a", 0.4194, 0.0998, 0.5514], ["I", "4a", 0.1278, 0.4246, 0.4534], ["I", "4a", 0.2154, 0.2859, 0.8527]], "relaxed_in": "r²SCAN+rVV10", "starting_structure": "a measured one from the Crystallography Open Database"}, "ground_state": {"method": "r²SCAN+rVV10", "program": "dft", "energy_above_hull_meV_per_atom": 154, "band_gap_eV": 2.51, "band_gap_with_spin_orbit_eV": 2.26, "magnetic_order": "none"}, "notes_on_the_results": {"notes": ["The remaining notes are on the crystal's structure and ground state.", "Its volume ends 6% smaller than in the measured structure from which it began. The calculation leaves out thermal and zero-point expansion."]}, "run_times": {"this_property": ["HSE06 single point with band energies, 2 runs (32 atoms): 50 s (12 k-points, bands at 4 k-points) and 76 s (24 k-points, bands at 5 k-points) on 16 vCPUs (Intel Xeon).", "HSE06+SOC single point with band energies (32 atoms, 12 k-points, bands at 4 k-points): 3.0 min on 32 vCPUs (Intel Xeon).", "Together these used 2.2 vCPU-hours."]}}